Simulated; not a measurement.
{"formula": "RaHAt", "space_group": "P4/nmm", "property": "effective masses", "method": {"name": "r²SCAN+rVV10 without spin–orbit coupling or phonons, as the bare bands' conductivity masses, averaged over each edge's carriers at 300 K", "program": "The DFT code and BoltzTraP2 26.3.1", "known_error": "Without spin–orbit coupling, masses in compounds of Tl, Pb, Bi, Po or At can be far off, and in our tests on two lead chalcogenides were about four times the measured ones or more."}, "notes": ["A carrier's mass is the harmonic mean over directions.", "The distance to the next band is the least at one k-point, among the states within 0.1 eV of the edge.", "Spin–orbit coupling on its heavy atoms can change the masses markedly.", "The remaining notes are on the crystal's structure and ground state.", "Nearly all the compounds of At and Ra from which the hull is built are copies of like elements' compounds, so a missing competing phase is likelier than usual.", "Spin–orbit coupling, left out unless a result names it, is strong in At. In our r²SCAN tests it raised four astatides' formation energies by 0.2 eV per At atom, lowered KAtF₄'s by as much, and narrowed the astatides' gaps by up to 0.9 eV.", "The gap in r²SCAN+rVV10 is typically 20 to 30% too narrow, by our tests.", "With spin–orbit coupling a gap in r²SCAN+rVV10 is usually too narrow, so it needn't be nearer the real one than the gap without."], "structure": {"origin_choice": 2, "cell": {"a": 4.925, "c": 7.991}, "sites": [["Ra", "2c", 0.25, 0.25, 0.1682], ["H", "2a", 0.75, 0.25, 0], ["At", "2c", 0.25, 0.25, 0.6574]], "relaxed_in": "r²SCAN+rVV10", "starting_structure": "a guess, made by putting other elements into another crystal's structure, with its cell estimated from like compounds, by learned potentials and a fit to DFT's volumes"}, "values": {"electron_mass_mₑ": 0.45, "electron_masses_by_direction_mₑ": {"in the ab plane": 0.37, "along c": 0.78}, "electron_density_of_states_mass_mₑ": 0.48, "effective_density_of_conduction_states_at_300_K_per_cm3": 8.3e+18, "conduction_bottom_at": "Z", "distance_to_the_next_conduction_band_eV": 0.33, "hole_mass_mₑ": 0.7, "hole_masses_by_direction_mₑ": {"in the ab plane": 0.99, "along c": 0.44}, "hole_density_of_states_mass_mₑ": 0.7, "effective_density_of_valence_states_at_300_K_per_cm3": 1.5e+19, "valence_top_at": "Z", "distance_to_the_next_valence_band_eV": 0.71}, "ground_state": {"method": "r²SCAN+rVV10", "program": "dft", "energy_above_hull_meV_per_atom": 0, "magnetic_order": "none"}, "run_times": {"this_property": ["r²SCAN+rVV10 single point with band energies, 2 runs (6 atoms, 75 k-points): 28 s (bands at 43 k-points) and 29 s (bands at 40 k-points) on 4 vCPUs (Intel Xeon).", "r²SCAN+rVV10 single point with band energies, 4 runs (6 atoms, 75 k-points): from 16 s (bands at 167 k-points) to 24 s (bands at 320 k-points) on 16 vCPUs (Intel Xeon), summing to 79 s.", "BoltzTraP2, band interpolation and Boltzmann transport (6 atoms, 3 bands, 377 irreducible k-points): 13 s on 4 vCPUs (AMD EPYC).", "Together these used 26 vCPU-minutes."]}}